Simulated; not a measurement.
{"series": "A molecule breaks one of a surface atom's bonds (the etchant: HF; the proton's relay: H₂O; the surface: Si₀.₅Ge₀.₅(100)-(2×1), with one H on each dimer atom; the site: 2; the atom's end groups at first: F; the kind of bond: one to the solid; the earlier steps' gas: HF)", "what_changes": "the number of earlier steps on that atom, and where an atom has unlike bonds the one that breaks", "about": "These values are gathered from the members' own records, and the series may have further members that aren't given here. A pair of members is compared in the methods that have both. The methods disagree on it if two put it in opposite orders, each by more than any stated margin, and it's otherwise too close to tell if one is within that margin. Signs are counted likewise. A percentage is null where the mean size is within the margin. Agreement between methods doesn't show that they're right.", "quantities": [{"quantity": "the barrier from the lowest earlier minimum on the surface to the saddle, in eV", "methods_and_checks": [{"for": ["0, (*Ge)(*GeH)(*Si)SiF, bond to *GeH (a dimer bond)"], "about": "Plane-wave PAW DFT on slabs in the DFT code, with no zero-point terms. A learned potential proposed the structures, r²SCAN+rVV10 converged them, and any other method is a single point on those. Where 17 saddles from the same search were set against experiments, mostly for small molecules on silicon and metals, r²SCAN+rVV10's energy from the gas was off by 0.38 eV on average (70% of their mean size), and too low in 16. Against seven measured activation energies of eliminations from silanes, halodisilanes and germanes in the gas, r²SCAN+rVV10 with zero-point terms was off by 0.18 eV on average (8%), and missed our mark on the changes between like reactions (0.28 eV off, or about 100% of their mean size). On those molecules ωB97M-V (7%) and CCSD(T) (5%) met our marks. The highest step of one atom's removal didn't predict the measured activation energies of eight whole etches of Si and SiO₂, and missed our mark. Three of those, all by halogens or their atoms, had a stage for which no path to a stable product was found, and the other five were off by 0.8 eV on average (about 80%). RPBE has no dispersion term, so can put a state that dispersion binds, as it does a large adsorbed molecule, far too high. The methods' agreement is therefore also counted without it."}, {"for": ["1, (*Ge)(*Si)SiF₂, bond to *Ge (a back bond)", "2, (*Si)SiF₃, bond to *Si (a back bond)"], "about": "Plane-wave PAW DFT on slabs in the DFT code, with no zero-point terms. A learned potential proposed the structures, r²SCAN+rVV10 converged them, and any other method is a single point on those. Where 17 saddles from the same search were set against experiments, mostly for small molecules on silicon and metals, r²SCAN+rVV10's energy from the gas was off by 0.38 eV on average (70% of their mean size), and too low in 16. Against seven measured activation energies of eliminations from silanes, halodisilanes and germanes in the gas, r²SCAN+rVV10 with zero-point terms was off by 0.18 eV on average (8%), and missed our mark on the changes between like reactions (0.28 eV off, or about 100% of their mean size). On those molecules ωB97M-V (7%) and CCSD(T) (5%) met our marks. The highest step of one atom's removal didn't predict the measured activation energies of eight whole etches of Si and SiO₂, and missed our mark. Three of those, all by halogens or their atoms, had a stage for which no path to a stable product was found, and the other five were off by 0.8 eV on average (about 80%). RPBE has no dispersion term, so can put a state that dispersion binds, as it does a large adsorbed molecule, far too high. The methods' agreement is therefore also counted without it. A value “on a cluster” is a hybrid's on the slab, corrected to the named method on a cluster that is cut from it, and so isn't independent of that hybrid's."}], "agreement": {"margin": 0.03, "all methods but CCSD(T) on a cluster and RPBE": {"on_each_pair's_order": {"agree": 0, "disagree": 0, "too_close_to_tell": 1}}, "all methods": {"on_each_pair's_order": {"agree": 0, "disagree": 0, "too_close_to_tell": 1}}, "HSE06-D3(BJ) against r²SCAN+rVV10": {"on_each_pair's_order": {"agree": 0, "disagree": 0, "too_close_to_tell": 1}, "mean_difference": 0.155, "mean_absolute_difference_as_percent_of_the_mean_size": 13.9}, "rev-vdW-DF2 against r²SCAN+rVV10": {"on_each_pair's_order": {"agree": 1, "disagree": 0}, "mean_difference": 0.035, "mean_absolute_difference_as_percent_of_the_mean_size": 3.1}, "ωB97M-V against r²SCAN+rVV10": {"on_each_pair's_order": {"agree": 1, "disagree": 0}, "mean_difference": 0.245, "mean_absolute_difference_as_percent_of_the_mean_size": 22.0}, "CCSD(T) on a cluster against r²SCAN+rVV10": {"on_each_pair's_order": {"agree": 1, "disagree": 0}, "mean_difference": 0.335, "mean_absolute_difference_as_percent_of_the_mean_size": 30.0}, "RPBE against r²SCAN+rVV10": {"on_each_pair's_order": {"agree": 1, "disagree": 0}, "mean_difference": 0.365, "mean_absolute_difference_as_percent_of_the_mean_size": 32.7}}}, {"quantity": "the largest rise on the whole way from the reactants to the products, any desorption included, in eV", "methods_and_checks": [{"for": ["0, (*Ge)(*GeH)(*Si)SiF, bond to *GeH (a dimer bond)"], "about": "Plane-wave PAW DFT on slabs in the DFT code, with no zero-point terms. A learned potential proposed the structures, r²SCAN+rVV10 converged them, and any other method is a single point on those. Where 17 saddles from the same search were set against experiments, mostly for small molecules on silicon and metals, r²SCAN+rVV10's energy from the gas was off by 0.38 eV on average (70% of their mean size), and too low in 16. Against seven measured activation energies of eliminations from silanes, halodisilanes and germanes in the gas, r²SCAN+rVV10 with zero-point terms was off by 0.18 eV on average (8%), and missed our mark on the changes between like reactions (0.28 eV off, or about 100% of their mean size). On those molecules ωB97M-V (7%) and CCSD(T) (5%) met our marks. The highest step of one atom's removal didn't predict the measured activation energies of eight whole etches of Si and SiO₂, and missed our mark. Three of those, all by halogens or their atoms, had a stage for which no path to a stable product was found, and the other five were off by 0.8 eV on average (about 80%). RPBE has no dispersion term, so can put a state that dispersion binds, as it does a large adsorbed molecule, far too high. The methods' agreement is therefore also counted without it."}, {"for": ["1, (*Ge)(*Si)SiF₂, bond to *Ge (a back bond)", "2, (*Si)SiF₃, bond to *Si (a back bond)"], "about": "Plane-wave PAW DFT on slabs in the DFT code, with no zero-point terms. A learned potential proposed the structures, r²SCAN+rVV10 converged them, and any other method is a single point on those. Where 17 saddles from the same search were set against experiments, mostly for small molecules on silicon and metals, r²SCAN+rVV10's energy from the gas was off by 0.38 eV on average (70% of their mean size), and too low in 16. Against seven measured activation energies of eliminations from silanes, halodisilanes and germanes in the gas, r²SCAN+rVV10 with zero-point terms was off by 0.18 eV on average (8%), and missed our mark on the changes between like reactions (0.28 eV off, or about 100% of their mean size). On those molecules ωB97M-V (7%) and CCSD(T) (5%) met our marks. The highest step of one atom's removal didn't predict the measured activation energies of eight whole etches of Si and SiO₂, and missed our mark. Three of those, all by halogens or their atoms, had a stage for which no path to a stable product was found, and the other five were off by 0.8 eV on average (about 80%). RPBE has no dispersion term, so can put a state that dispersion binds, as it does a large adsorbed molecule, far too high. The methods' agreement is therefore also counted without it. A value “on a cluster” is a hybrid's on the slab, corrected to the named method on a cluster that is cut from it, and so isn't independent of that hybrid's."}], "agreement": {"margin": 0.03, "all methods but CCSD(T) on a cluster and RPBE": {"on_each_pair's_order": {"agree": 0, "disagree": 0, "too_close_to_tell": 1}}, "all methods": {"on_each_pair's_order": {"agree": 0, "disagree": 0, "too_close_to_tell": 1}}, "HSE06-D3(BJ) against r²SCAN+rVV10": {"on_each_pair's_order": {"agree": 0, "disagree": 0, "too_close_to_tell": 1}, "mean_difference": 0.155, "mean_absolute_difference_as_percent_of_the_mean_size": 13.9}, "rev-vdW-DF2 against r²SCAN+rVV10": {"on_each_pair's_order": {"agree": 1, "disagree": 0}, "mean_difference": 0.035, "mean_absolute_difference_as_percent_of_the_mean_size": 3.1}, "ωB97M-V against r²SCAN+rVV10": {"on_each_pair's_order": {"agree": 1, "disagree": 0}, "mean_difference": 0.245, "mean_absolute_difference_as_percent_of_the_mean_size": 22.0}, "CCSD(T) on a cluster against r²SCAN+rVV10": {"on_each_pair's_order": {"agree": 1, "disagree": 0}, "mean_difference": 0.335, "mean_absolute_difference_as_percent_of_the_mean_size": 30.0}, "RPBE against r²SCAN+rVV10": {"on_each_pair's_order": {"agree": 1, "disagree": 0}, "mean_difference": 0.365, "mean_absolute_difference_as_percent_of_the_mean_size": 32.7}}}, {"quantity": "the saddle's energy from the gas, in eV"}, {"quantity": "the adsorption energy, in eV", "methods_and_checks": [{"for": ["0, (*Ge)(*GeH)(*Si)SiF, bond to *GeH (a dimer bond)"], "about": "Plane-wave PAW DFT on slabs in the DFT code, with no zero-point terms. A learned potential proposed the structures, r²SCAN+rVV10 converged them, and any other method is a single point on those. Where 17 saddles from the same search were set against experiments, mostly for small molecules on silicon and metals, r²SCAN+rVV10's energy from the gas was off by 0.38 eV on average (70% of their mean size), and too low in 16. Against seven measured activation energies of eliminations from silanes, halodisilanes and germanes in the gas, r²SCAN+rVV10 with zero-point terms was off by 0.18 eV on average (8%), and missed our mark on the changes between like reactions (0.28 eV off, or about 100% of their mean size). On those molecules ωB97M-V (7%) and CCSD(T) (5%) met our marks. The highest step of one atom's removal didn't predict the measured activation energies of eight whole etches of Si and SiO₂, and missed our mark. Three of those, all by halogens or their atoms, had a stage for which no path to a stable product was found, and the other five were off by 0.8 eV on average (about 80%). RPBE has no dispersion term, so can put a state that dispersion binds, as it does a large adsorbed molecule, far too high. The methods' agreement is therefore also counted without it."}, {"for": ["1, (*Ge)(*Si)SiF₂, bond to *Ge (a back bond)", "2, (*Si)SiF₃, bond to *Si (a back bond)"], "about": "Plane-wave PAW DFT on slabs in the DFT code, with no zero-point terms. A learned potential proposed the structures, r²SCAN+rVV10 converged them, and any other method is a single point on those. Where 17 saddles from the same search were set against experiments, mostly for small molecules on silicon and metals, r²SCAN+rVV10's energy from the gas was off by 0.38 eV on average (70% of their mean size), and too low in 16. Against seven measured activation energies of eliminations from silanes, halodisilanes and germanes in the gas, r²SCAN+rVV10 with zero-point terms was off by 0.18 eV on average (8%), and missed our mark on the changes between like reactions (0.28 eV off, or about 100% of their mean size). On those molecules ωB97M-V (7%) and CCSD(T) (5%) met our marks. The highest step of one atom's removal didn't predict the measured activation energies of eight whole etches of Si and SiO₂, and missed our mark. Three of those, all by halogens or their atoms, had a stage for which no path to a stable product was found, and the other five were off by 0.8 eV on average (about 80%). RPBE has no dispersion term, so can put a state that dispersion binds, as it does a large adsorbed molecule, far too high. The methods' agreement is therefore also counted without it. A value “on a cluster” is a hybrid's on the slab, corrected to the named method on a cluster that is cut from it, and so isn't independent of that hybrid's."}], "agreement": {"margin": 0.03, "all methods but RPBE and CCSD(T) on a cluster": {"on_each_pair's_order": {"agree": 2, "disagree": 0, "too_close_to_tell": 1}}, "all methods": {"on_each_pair's_order": {"agree": 0, "disagree": 2, "too_close_to_tell": 1}}, "HSE06-D3(BJ) against r²SCAN+rVV10": {"on_each_pair's_order": {"agree": 2, "disagree": 0, "too_close_to_tell": 1}, "mean_difference": 0.107, "mean_absolute_difference_as_percent_of_the_mean_size": 12.5}, "rev-vdW-DF2 against r²SCAN+rVV10": {"on_each_pair's_order": {"agree": 3, "disagree": 0}, "mean_difference": 0.103, "mean_absolute_difference_as_percent_of_the_mean_size": 12.2}, "ωB97M-V against r²SCAN+rVV10": {"on_each_pair's_order": {"agree": 3, "disagree": 0}, "mean_difference": 0.0667, "mean_absolute_difference_as_percent_of_the_mean_size": 7.8}, "RPBE against r²SCAN+rVV10": {"on_each_pair's_order": {"agree": 0, "disagree": 2, "too_close_to_tell": 1}, "mean_difference": 0.597, "mean_absolute_difference_as_percent_of_the_mean_size": 70.2}, "CCSD(T) on a cluster against r²SCAN+rVV10": {"on_each_pair's_order": {"agree": 0, "disagree": 0, "too_close_to_tell": 1}, "mean_difference": 0.12, "mean_absolute_difference_as_percent_of_the_mean_size": 14.5}}}, {"quantity": "the reaction energy, in eV", "methods_and_checks": [{"for": ["0, (*Ge)(*GeH)(*Si)SiF, bond to *GeH (a dimer bond)"], "about": "Plane-wave PAW DFT on slabs in the DFT code, with no zero-point terms. A learned potential proposed the structures, r²SCAN+rVV10 converged them, and any other method is a single point on those. Where 17 saddles from the same search were set against experiments, mostly for small molecules on silicon and metals, r²SCAN+rVV10's energy from the gas was off by 0.38 eV on average (70% of their mean size), and too low in 16. Against seven measured activation energies of eliminations from silanes, halodisilanes and germanes in the gas, r²SCAN+rVV10 with zero-point terms was off by 0.18 eV on average (8%), and missed our mark on the changes between like reactions (0.28 eV off, or about 100% of their mean size). On those molecules ωB97M-V (7%) and CCSD(T) (5%) met our marks. The highest step of one atom's removal didn't predict the measured activation energies of eight whole etches of Si and SiO₂, and missed our mark. Three of those, all by halogens or their atoms, had a stage for which no path to a stable product was found, and the other five were off by 0.8 eV on average (about 80%). RPBE has no dispersion term, so can put a state that dispersion binds, as it does a large adsorbed molecule, far too high. The methods' agreement is therefore also counted without it."}, {"for": ["1, (*Ge)(*Si)SiF₂, bond to *Ge (a back bond)", "2, (*Si)SiF₃, bond to *Si (a back bond)"], "about": "Plane-wave PAW DFT on slabs in the DFT code, with no zero-point terms. A learned potential proposed the structures, r²SCAN+rVV10 converged them, and any other method is a single point on those. Where 17 saddles from the same search were set against experiments, mostly for small molecules on silicon and metals, r²SCAN+rVV10's energy from the gas was off by 0.38 eV on average (70% of their mean size), and too low in 16. Against seven measured activation energies of eliminations from silanes, halodisilanes and germanes in the gas, r²SCAN+rVV10 with zero-point terms was off by 0.18 eV on average (8%), and missed our mark on the changes between like reactions (0.28 eV off, or about 100% of their mean size). On those molecules ωB97M-V (7%) and CCSD(T) (5%) met our marks. The highest step of one atom's removal didn't predict the measured activation energies of eight whole etches of Si and SiO₂, and missed our mark. Three of those, all by halogens or their atoms, had a stage for which no path to a stable product was found, and the other five were off by 0.8 eV on average (about 80%). RPBE has no dispersion term, so can put a state that dispersion binds, as it does a large adsorbed molecule, far too high. The methods' agreement is therefore also counted without it. A value “on a cluster” is a hybrid's on the slab, corrected to the named method on a cluster that is cut from it, and so isn't independent of that hybrid's."}], "agreement": {"margin": 0.03, "all methods but RPBE and CCSD(T) on a cluster": {"on_each_pair's_order": {"agree": 2, "disagree": 1}}, "all methods": {"on_each_pair's_order": {"agree": 2, "disagree": 1}}, "HSE06-D3(BJ) against r²SCAN+rVV10": {"on_each_pair's_order": {"agree": 2, "disagree": 0, "too_close_to_tell": 1}, "mean_difference": 0.207, "mean_absolute_difference_as_percent_of_the_mean_size": 14.9}, "rev-vdW-DF2 against r²SCAN+rVV10": {"on_each_pair's_order": {"agree": 2, "disagree": 0, "too_close_to_tell": 1}, "mean_difference": 0.167, "mean_absolute_difference_as_percent_of_the_mean_size": 12.0}, "ωB97M-V against r²SCAN+rVV10": {"on_each_pair's_order": {"agree": 2, "disagree": 0, "too_close_to_tell": 1}, "mean_difference": -0.01, "mean_absolute_difference_as_percent_of_the_mean_size": 1.7}, "RPBE against r²SCAN+rVV10": {"on_each_pair's_order": {"agree": 2, "disagree": 0, "too_close_to_tell": 1}, "mean_difference": 0.287, "mean_absolute_difference_as_percent_of_the_mean_size": 36.9}, "CCSD(T) on a cluster against r²SCAN+rVV10": {"on_each_pair's_order": {"agree": 1, "disagree": 0}, "mean_difference": -0.015, "mean_absolute_difference_as_percent_of_the_mean_size": 3.4}}}]}